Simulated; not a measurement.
{"formula": "FeBe2", "space_group": "P6_3/mmc", "property": "shifts of the vibrations at Γ with pressure", "method": {"name": "harmonic modes at Γ, from force constants by displacements in r²SCAN, in cells with 2% less and more volume, with the shape and atoms relaxed, in the same magnetic order", "program": "The DFT code, with our own scripts for the modes and their slopes", "known_error": "In our only test on a metal, Sb, the slope was nearly twice the measured one, while in 14 insulators without moments, half of 62 measured slopes, all under 10 cm⁻¹ per GPa, were met within 0.4."}, "notes": ["A Grüneisen parameter is −d ln ν/d ln V, and a slope is that times the frequency over the bulk modulus, both at zero pressure and 0 K.", "In our tests on 20 non-magnetic metals in r²SCAN, 1.5 times the k-points along each axis changed the highest line's Grüneisen parameter by 3% or less in 18, and by 10 and 14% in the other two.", "In our tests, two codes' Grüneisen parameters differed by up to 0.15 for lines above 170 cm⁻¹, and mostly by up to 0.4 for those from 90 to 150, and none under 90 was compared.", "The k-points can move a metal's low modes far: in our tests a denser mesh raised one by half in one metal, and made a large imaginary one real in another.", "The remaining notes are on the crystal's structure and ground state.", "r²SCAN can give a metal moments that are too large, or that the real one lacks, and can choose the wrong order."], "caution": "Some of these results are doubtful; see the notes after them.", "values": {"highest_mode_slope_cm-1_per_GPa": 6.6, "highest_mode_gruneisen_parameter": 1.15, "least_gruneisen_parameter_of_modes_from_50_cm-1": 0.89, "modes": [{"frequency_cm-1": 187, "symmetry": "E2u", "allowed_in": "neither Raman nor infrared", "gruneisen_parameter": 1.15, "slope_cm-1_per_GPa": 1.4, "kinetic_energy_and_motion": "Fe 94%"}, {"frequency_cm-1": 240, "symmetry": "E2g", "allowed_in": "Raman", "gruneisen_parameter": 1.58, "slope_cm-1_per_GPa": 2.5, "kinetic_energy_and_motion": "Fe 94%"}, {"frequency_cm-1": 249, "symmetry": "E1g", "allowed_in": "Raman", "gruneisen_parameter": 1.35, "slope_cm-1_per_GPa": 2.2, "kinetic_energy_and_motion": "Fe 100%"}, {"frequency_cm-1": 257, "symmetry": "B2u", "allowed_in": "neither Raman nor infrared", "gruneisen_parameter": 1.48, "slope_cm-1_per_GPa": 2.5, "kinetic_energy_and_motion": "Fe 100%"}, {"frequency_cm-1": 259, "symmetry": "A1g", "allowed_in": "Raman", "gruneisen_parameter": 1.92, "slope_cm-1_per_GPa": 3.2, "kinetic_energy_and_motion": "Fe 100%"}, {"frequency_cm-1": 267, "symmetry": "B1g", "allowed_in": "neither Raman nor infrared", "gruneisen_parameter": 1.16, "slope_cm-1_per_GPa": 2.0, "kinetic_energy_and_motion": "Fe 99%"}, {"frequency_cm-1": 366, "symmetry": "E2u", "allowed_in": "neither Raman nor infrared", "gruneisen_parameter": 1.36, "slope_cm-1_per_GPa": 3.2, "kinetic_energy_and_motion": "Be 95%"}, {"frequency_cm-1": 369, "symmetry": "B1u", "allowed_in": "neither Raman nor infrared", "gruneisen_parameter": 1.17, "slope_cm-1_per_GPa": 2.8, "kinetic_energy_and_motion": "Be 100%"}, {"frequency_cm-1": 378, "symmetry": "A2u", "allowed_in": "infrared", "gruneisen_parameter": 1.45, "slope_cm-1_per_GPa": 3.6, "kinetic_energy_and_motion": "Be 76%, Fe 24%"}, {"frequency_cm-1": 384, "symmetry": "E1u", "allowed_in": "infrared", "gruneisen_parameter": 1.56, "slope_cm-1_per_GPa": 3.9, "kinetic_energy_and_motion": "Be 76%, Fe 24%"}, {"frequency_cm-1": 386, "symmetry": "A2g", "allowed_in": "neither Raman nor infrared", "gruneisen_parameter": 1.23, "slope_cm-1_per_GPa": 3.1, "kinetic_energy_and_motion": "Be 100%"}, {"frequency_cm-1": 408, "symmetry": "E2g", "allowed_in": "Raman", "gruneisen_parameter": 1.25, "slope_cm-1_per_GPa": 3.3, "kinetic_energy_and_motion": "Be 94%"}, {"frequency_cm-1": 505, "symmetry": "E1u", "allowed_in": "infrared", "gruneisen_parameter": 1.27, "slope_cm-1_per_GPa": 4.2, "kinetic_energy_and_motion": "Be 100%"}, {"frequency_cm-1": 506, "symmetry": "B1g", "allowed_in": "neither Raman nor infrared", "gruneisen_parameter": 1.27, "slope_cm-1_per_GPa": 4.2, "kinetic_energy_and_motion": "Be 99%"}, {"frequency_cm-1": 523, "symmetry": "E1g", "allowed_in": "Raman", "gruneisen_parameter": 1.21, "slope_cm-1_per_GPa": 4.1, "kinetic_energy_and_motion": "Be 100%"}, {"frequency_cm-1": 626, "symmetry": "E2u", "allowed_in": "neither Raman nor infrared", "gruneisen_parameter": 1.25, "slope_cm-1_per_GPa": 5.1, "kinetic_energy_and_motion": "Be 100%"}, {"frequency_cm-1": 656, "symmetry": "B2u", "allowed_in": "neither Raman nor infrared", "gruneisen_parameter": 0.89, "slope_cm-1_per_GPa": 3.8, "kinetic_energy_and_motion": "Be 100%"}, {"frequency_cm-1": 704, "symmetry": "E2g", "allowed_in": "Raman", "gruneisen_parameter": 1.11, "slope_cm-1_per_GPa": 5.0, "kinetic_energy_and_motion": "Be 100%"}, {"frequency_cm-1": 721, "symmetry": "E1u", "allowed_in": "infrared", "gruneisen_parameter": 1.08, "slope_cm-1_per_GPa": 5.0, "kinetic_energy_and_motion": "Be 100%"}, {"frequency_cm-1": 769, "symmetry": "A2u", "allowed_in": "infrared", "gruneisen_parameter": 1.15, "slope_cm-1_per_GPa": 5.8, "kinetic_energy_and_motion": "Be 100%"}, {"frequency_cm-1": 868, "symmetry": "A1g", "allowed_in": "Raman", "gruneisen_parameter": 1.13, "slope_cm-1_per_GPa": 6.4, "kinetic_energy_and_motion": "Be 100%"}, {"frequency_cm-1": 891, "symmetry": "B2u", "allowed_in": "neither Raman nor infrared", "gruneisen_parameter": 1.15, "slope_cm-1_per_GPa": 6.6, "kinetic_energy_and_motion": "Be 100%"}], "bulk_modulus_GPa": 154, "percent_change_of_axes_for_1_percent_of_volume": {"a": 0.34, "c": 0.32}}, "structure": {"cell": {"a": 4.191, "c": 6.798}, "sites": [["Fe", "4f", "1/3", "2/3", 0.0616], ["Be", "2a", 0, 0, 0], ["Be", "6h", 0.8296, 0.6592, 0.25]], "relaxed_in": "r²SCAN", "starting_structure": "a measured one from the Crystallography Open Database"}, "ground_state": {"method": "r²SCAN", "program": "dft", "energy_above_hull_meV_per_atom": 0, "magnetic_order": "ferromagnetic"}, "notes_on_the_results": {"notes": ["If it's really a metal, free electrons largely hide the infrared lines.", "A separate calculation of its harmonic spectrum, by frozen waves, found no imaginary mode at its own wavevectors."]}, "run_times": {"this_property": ["r²SCAN relaxation in a fixed cell, 5 runs (12 atoms, 1,152 k-points, spin-polarised): from 13 s (3 steps) to 20 s (4 steps) on 16 vCPUs (AMD EPYC), summing to 79 s.", "r²SCAN finite-difference Γ-point phonons with their ground state, 3 runs (12 atoms, 1,152 k-points, spin-polarised): 6.7 to 7.8 min each on 16 vCPUs (Intel Xeon), summing to 22 min.", "Together these used 6.3 vCPU-hours."]}}